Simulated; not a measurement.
{"material": "amorphous Si₉₂Y₈ oxide", "family": "silicate glasses and oxynitrides", "design": {"base": "Si", "second": "Y", "second_percent": 8, "third": null, "third_percent": 0, "fourth": null, "fourth_percent": 0, "nitrogen": 0}, "nominal_atomic_percent": {"O": 66.22, "Si": 31.08, "Y": 2.7}, "method": "The learned potential PET-MAD-S 1.6 cooled 6 melts of about 100 atoms (starting temperature 4300 to 4500 K) at 95 to 99 K/ps, with its pressure corrected to DFT's, to 45% of their starting temperature, and then to 300 K in a few ps. r²SCAN+rVV10 then relaxed each glass's atoms and volume at 0 K. Springs kept the hot anions from pairing. So fast a quench leaves more disorder than a real glass has, and the composition may really crystallise or unmix. VASP then calculated the cells in r²SCAN+rVV10 at one k-point, without spin. A cell counts as relaxed if no force is over 0.15 eV/Å. A learned potential proposes how the ions follow a strain or a field, and directions in which it slides are pinned. That can leave one cell's modulus a fifth too high. The moduli are Voigt's averages, an upper bound. Neighbours are counted within 1.32 times the cation's usual distance to its three nearest anions, and their means are over the cations. The mean bond length averages each kind of bond's median. The formation energy is from the elements' crystals and molecules, whose runs had their own cutoff and k-meshes, with no correction. The electrons' responses are plain r²SCAN's. The spectrum is of independent electrons on a finer mesh, with the empty bands raised by HSE06's shift. Tauc's line is fitted where α is 30,000 to 200,000 per cm, and no gap is given where it ends well below the cells' lowest transitions. The index is at 633 nm, from ε∞ in a finite field, with that spectrum's dispersion.", "check_against_measurements": {"summary": "Against measurements on dense films and bulk glasses of oxides and oxynitrides, this method's mean error, and its root-mean-square error in a change, were: density 1% low and 5% (45 cases); Young's modulus 18% low and 21% (29 cases); index 1% high and 3% (34 cases); dielectric constant κ 3% low and 37% (76 cases); Tauc gap 13% low and 23% (31 cases, and 1 with no value). Over amorphous materials of all sorts, they were 1% high and 2% for 50 bond lengths, and 1% high and 13% for 53 coordination numbers. No formation energy or thermal conductivity was compared.", "properties": {"density": {"bar": "met", "least_change_taken_as_resolved": "12%"}, "Young's modulus": {"bar": "missed, with an error in a change of 21% (23% among films), against a bar of 11% and 64% for predicting no change", "least_change_taken_as_resolved": "26%"}, "refractive index": {"bar": "missed, with an error in a change of 4.1% among films, against a bar of 3.5% and 19% for predicting no change", "least_change_taken_as_resolved": "7%"}, "dielectric constant κ": {"bar": "missed, with an error in a change of 37% (45% among films), against a bar of 15% and 90% for predicting no change", "least_change_taken_as_resolved": "57%"}, "Tauc gap": {"bar": "missed, with an error in a change of 23%, against a bar of 9% and 39% for predicting no change", "least_change_taken_as_resolved": "26%"}, "mean bond length": {"bar": "missed, with an error in a change of 2.7% among films, against a bar of 2% and 22% for predicting no change", "least_change_taken_as_resolved": "4%"}, "mean coordination number": {"bar": "missed, with an error in a change of 13% (15% among films), against a bar of 10% and 69% for predicting no change", "least_change_taken_as_resolved": "17%"}}}, "density_g_per_cm3": {"mean": 2.46, "standard_error": 0.028, "cells": 6}, "youngs_modulus_gpa": {"mean": 67.907, "standard_error": 5.792, "cells": 6}, "refractive_index": {"mean": 1.511, "standard_error": 0.008, "cells": 4}, "static_dielectric_constant": {"mean": 4.569, "standard_error": 0.16, "cells": 4}, "tauc_gap_ev": {"mean": 6.979, "standard_error": 0.067, "cells": 4}, "mean_coordination": {"mean": 4.149, "standard_error": 0.017, "cells": 6}, "mean_bond_length_angstrom": {"mean": 1.695, "standard_error": 0.008, "cells": 6}, "formation_energy_ev_per_atom": {"mean": -3.019, "standard_error": 0.012, "cells": 6}, "reuss_lower_bound_on_youngs_modulus_gpa": 57.965, "neighbours": {"O": {"Si": {"number": 1.879, "median_distance_angstrom": 1.62}, "Y": {"number": 0.237, "median_distance_angstrom": 2.288}}, "Si": {"O": {"number": 4.0, "median_distance_angstrom": 1.62}}, "Y": {"O": {"number": 5.875, "median_distance_angstrom": 2.288}}}, "spectrum": {"note": "Near and below the gap it includes the defect states that so fast a quench leaves.", "photon_energy_ev": [6.0, 6.5, 7.0, 7.5, 8.0, 8.5, 9.0, 9.5, 10.0], "epsilon_2": [0.0, 0.004, 0.016, 0.058, 0.164, 0.427, 0.602, 0.813, 1.062]}, "notes_on_the_results": {"remarks": ["HSE06's highest filled and lowest empty levels at Γ, which may be a defect's, lie 6.48, 6.32, 6.42, 6.07 eV apart in the cells. It puts the six levels on each side of the gap 1.17 eV further apart, on average, than r²SCAN does.", "Tauc's line is fitted to the cells' mean r²SCAN spectrum of independent electrons, raised by that much, where α is 30,000 to 200,000 cm⁻¹. α first reaches 10,000 cm⁻¹ at 7.35 eV and 100,000 cm⁻¹ at 8.50 eV.", "The cells' own indices are 1.529, 1.516, 1.505, 1.494, and those cells' mean density is 2.488 g/cm³."]}, "run_times": ["melt and quench on the learned potential PET-MAD-S 1.6 (with VASP's single points, to correct its pressure), 6 runs (98 to 101 atoms): 3,933 to 9,292 s each on 4 vCPUs (AMD EPYC, Intel Xeon).", "r²SCAN+rVV10 relaxation in VASP, 6 runs (98 to 101 atoms): 235 to 758 s each on 16 vCPUs (AMD EPYC, Intel Xeon).", "r²SCAN response to a field in VASP, 4 runs (98 to 101 atoms): 746 to 1,738 s each on 16 vCPUs (AMD EPYC, Intel Xeon).", "r²SCAN response to a field in VASP (again, by damped steps, as the Born charges had missed their sum rule), 3 runs (98 to 100 atoms): 1,736 to 2,509 s each on 16 vCPUs (AMD EPYC, Intel Xeon).", "r²SCAN+rVV10 force constants in VASP, 4 runs (98 to 101 atoms): 559 to 653 s each on 16 vCPUs (AMD EPYC, Intel Xeon).", "r²SCAN+rVV10 elastic constants in VASP, 6 runs (98 to 101 atoms): 814 to 1,884 s each on 16 vCPUs (AMD EPYC, Intel Xeon).", "HSE06 levels in VASP, 4 runs (98 to 101 atoms): 147 to 246 s each on 16 vCPUs (AMD EPYC).", "r²SCAN optical spectrum in VASP, 4 runs (98 to 101 atoms): 620 to 735 s each on 16 vCPUs (AMD EPYC)."]}